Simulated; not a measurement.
{"formula": "BP", "space_group": "F-43m", "property": "the gap, split-off energies, and Rashba and valley splittings of an insulator", "method": {"name": "a study of the band edges with spin–orbit coupling, starting from the crystal as relaxed in r²SCAN", "program": "dft", "settings": {"functional": "r2SCAN"}, "run_in": "r²SCAN with spin–orbit coupling", "as_run": ["The DFT code calculated the crystal again in r²SCAN with spin–orbit coupling, self-consistently and with no atom moved."], "in_general": "The DFT code finds the band edges self-consistently with spin–orbit coupling, on the ground state's structure. A Rashba or other linear coefficient is half the slope at which the spins' branches part, from where time reversal joins them. In r²SCAN, split-off energies lie typically 5% under the measurements in Carrier and Wei (arXiv:cond-mat/0403409). One giant Rashba splitting matches Sakano's photoemission (arXiv:1205.3005). The gaps are too narrow. The DFT code gives the levels and spins. Our own scripts take their differences and slopes, and take the crystal field out of a split-off energy by Hopfield's model."}, "notes": ["The DFT code calculated the crystal again in r²SCAN with spin–orbit coupling, self-consistently and with no atom moved."], "values": {"band_gap_with_spin–orbit_coupling_in_r²SCAN_in_eV": 1.4, "split-off_energy_of_the_valence_edge_in_r²SCAN_in_eV": 0.04, "spin_splitting_at_the_valence_edge_in_r²SCAN_in_meV": 0, "linear_coefficient_of_the_valence_edge's_spin_splitting_in_r²SCAN_in_eV_Å": null, "share_of_Rashba's_pattern_in_the_valence_edge's_spins_in_r²SCAN_in_%": null, "share_of_the_valence_edge's_spins_on_one_axis_in_r²SCAN_in_%": null, "overall_share_of_the_valence_edge's_spins_on_one_axis_in_r²SCAN_in_%": null, "split-off_energy_of_the_conduction_edge_in_r²SCAN_in_eV": null, "spin_splitting_at_the_conduction_edge_in_r²SCAN_in_meV": 0, "linear_coefficient_of_the_conduction_edge's_spin_splitting_in_r²SCAN_in_eV_Å": null, "share_of_Rashba's_pattern_in_the_conduction_edge's_spins_in_r²SCAN_in_%": null, "share_of_the_conduction_edge's_spins_on_one_axis_in_r²SCAN_in_%": null, "overall_share_of_the_conduction_edge's_spins_on_one_axis_in_r²SCAN_in_%": null, "valley_splitting_of_the_valence_edge_in_r²SCAN_in_meV": 0}, "structure": {"cell": {"a": 4.537}, "sites": [["B", "4a", 0, 0, 0], ["P", "4c", 0.25, 0.25, 0.25]], "relaxed_in": "r²SCAN", "starting_structure": "a measured one from the Crystallography Open Database"}, "notes_on_the_results": {"notes": ["Band gap with the coupling: 1.40 eV, indirect, from Γ to a point near k = (0.83, 0, 0), against 1.41 eV without it. Here k is in the reciprocal axes of the conventional cell.", "Without the coupling, the valence edge at Γ is a threefold level. With it, the edge there is fourfold, counting spins, and a twofold level lies 40 meV lower, which is the split-off energy.", "Without the coupling, the conduction edge isn't a threefold level that lies clear of the other bands, so it gets no split-off energy.", "Spins at the valence edge: the band's two branches lie within 1 meV of each other. At Γ the level is fourfold, or nearly, so no one linear coefficient describes it.", "Spins at the conduction edge: the band's two branches lie within 1 meV of each other. The edge is a valley away from the k-points at which time reversal makes them meet, so it has no linear coefficient."]}, "run_times": {"this_calculation": ["r²SCAN+SOC single point with band energies (2 atoms, 7×7×7 k-mesh, with a search for the band edges over many further k-points): 4 s on 4 vCPUs (Intel Xeon)."]}}